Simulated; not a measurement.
{"formula": "Sr4TiRuO8", "space_group": "Cmmm", "property": "Mössbauer parameters", "of": {"nucleus": "99Ru"}, "method": {"name": "r²SCAN", "program": "dft", "known_error": "In our tests its isomer shifts missed 11 measured ones by 0.06 mm/s on average, of a range of 1.9."}, "notes": ["The parameters are for atoms at rest. Velocities are for the γ ray of 89.4 keV. The coupling is eQVzz, for the excited level's tabulated quadrupole moment Q of +231 mb (Stone, IAEA, INDC(NDS)-0833, 2021).", "The hyperfine field rests on the calculated magnetic order, leaves out its orbital and dipolar parts, which can be as large, and isn't given as a value. In our tests on two oxides, with parallel spins, it was 0.9 and 2.9 times the measured one.", "The isomer shift is against Ru metal, from the density at the nucleus by a straight line that is fitted to the measured shifts of 11 sites. Four of those are complex ions, which we calculated in salts of our own choice. We haven't compared this nucleus's calculated couplings with measured ones.", "The gradients are those of the magnetic state, whose order, uneven filling of the orbitals or slight distortion can give a site a gradient or an asymmetry that the structure's symmetry forbids.", "The gradient at Ru depends on how its open d shell is filled, which spin–orbit coupling, left out here, can change. In our tests on four salts of Fe with nearly degenerate d orbitals, the splittings were mostly 1.6 to 3 times too large.", "The remaining notes are on the crystal's structure and ground state.", "r²SCAN can choose the wrong magnetic order, or give one to a crystal that really has none."], "caution": "The crystal's structure or ground state is in some doubt; see the notes after the results.", "values": {"sites": {"Ru": {"isomer_shift_mm_per_s": -0.21, "quadrupole_coupling_mm_per_s": 1.16, "Vzz_1e21_V_per_m2": 15.0, "asymmetry": 0.0, "Vzz_axis": "along b (towards a neighbouring O)", "contact_hyperfine_field_T": null}}}, "structure": {"cell": {"a": 5.558, "b": 12.453, "c": 5.553}, "sites": [["Sr", "4i", 0, 0.3568, 0], ["Sr", "4j", 0, 0.1423, 0.5], ["Ti", "2a", 0, 0, 0], ["Ru", "2c", 0.5, 0, 0.5], ["O", "4i", 0, 0.1596, 0], ["O", "4j", 0, 0.3414, 0.5], ["O", "8o", 0.2461, 0, 0.2472]], "relaxed_in": "r²SCAN", "starting_structure": "a calculated one, made by putting other elements into a structure from the Materials Project or the Crystallography Open Database and relaxing it with the learned potential PET-OMat"}, "ground_state": {"method": "r²SCAN", "program": "dft", "energy_above_hull_meV_per_atom": 0, "magnetic_order": "antiferromagnetic"}, "notes_on_the_results": {"notes": ["At Ru the calculation gives a contact hyperfine field of size 34.8 T.", "By Löwdin's projections, Ru's d orbitals hold 6.21 electrons, and dxy + dx²−y² − (dxz + dyz)/2 − dz² is +0.54, with z along the axis of Vzz. These counts move charge from anions to cations, so they compare only between sites with like neighbours, and to about 0.03 electron. A positive imbalance makes Vzz more positive, but uneven p orbitals, which aren't counted, often outweigh it.", "The remaining notes are on the crystal's structure and ground state.", "Without a U, the gap in r²SCAN of a compound with moments on an open d shell can be several times too narrow.", "The ground state leaves out spin–orbit coupling, which is strong on Ru, and can change or remove the moments, and with them the order and any gap."]}, "run_times": {"this_property": ["r²SCAN single point with electric field gradients (28 atoms, 252 k-points, spin-polarised): 79 s on 16 vCPUs (AMD EPYC).", "r²SCAN single point (28 atoms, 252 k-points, spin-polarised): 73 s on 16 vCPUs (AMD EPYC).", "Together these used 41 vCPU-minutes."]}}